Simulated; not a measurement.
{"material": "amorphous Si₀.₇Ta₀.₃O₂.₁₅ on Ge", "family": "amorphous insulators on silicon, germanium and other cubic channels", "design": {"channel": "Ge", "host": "Si", "guest": "Ta", "share": 0.3, "nitrogen": 0}, "what": "one cell of amorphous Si₀.₇Ta₀.₃O₂.₁₅", "formula": "Ta10O73Si24", "method": "Quenched from the melt with the learned potential PET-MAD, which also gave the vibrations, and relaxed with its cell in r²SCAN (our DFT code). The gap with vibrations is from one snapshot, so its difference from the gap at rest is noisy. A gap is at Γ. It passes over one filled level for every 20 anions, and up to as many empty ones that are spread over fewer than ten atoms. The optical permittivity is from r²SCAN in VASP.", "check_against_measurements": {"summary": "This method failed its check, against internal photoemission from one group on 12 channels and photoemission from seven groups on silicon. Between channels, a change in the insulator's conduction edge over the channel's valence edge was 0.68 eV off (root mean square), where 0.5 was allowed and predicting no change gives 0.70. A change of insulator was 0.69 eV off for electrons, against 0.64, and 0.87 for holes, against 0.92. Without silica, both were about twice as far off as predicting no change. Against internal photoemission, the conduction edges of insulators other than silica lay 0.5 eV too low on silicon, on average, and 0.5 eV too high on germanium. Barriers for holes were 0.7 eV too high on average, and Al₂O₃'s and HfO₂'s on silicon 0.9 to 2.3 eV too high. Nine of the alloy channels weren't compared, SiGe among them. The channel's gap, which the barrier for electrons subtracts, is unchecked, as are the density, the permittivity and the bonds.", "properties": {}}, "caveats": ["By our own rule, a cell is partly crystallised if its cations' strongest Bragg peak is over half a perfect crystal's. Glassy ones have 0.15 to 0.4 of it, and some lie between.", "The hybrid's gaps of these glasses can miss those of real films by about 2 eV either way. Silica's is 9.9 eV against a measured 8.9 (Afanas'ev and Stesmans, 2000)."], "quench_ps": 13.8, "partly_crystallised": false, "density_g_cm3": 3.724, "optical_permittivity_zz": 2.628, "gap_ev": {"r2scan": 4.785, "hse06": 5.952, "dielectric_dependent_pbe0": 7.988, "dielectric_dependent_pbe0_with_vibrations": 7.803}, "cations": {"Si": {"anions_around": 4.0, "median_bond_angstrom": 1.621}, "Ta": {"anions_around": 5.1, "median_bond_angstrom": 1.911}}, "largest_force_left_ev_angstrom": 0.035, "structure_from_learned_potential": {"lattice_angstrom": [[11.784, 0.0, 0.0], [0.0, 11.784, 0.0], [0.0, 0.0, 11.784]], "sites_fractional": [["Si", 0.5382, 0.8657, 0.1243], ["O", 0.8573, 0.6563, 0.7772], ["O", 0.3098, 0.076, 0.5935], ["Si", 0.6556, 0.2093, 0.6757], ["O", 0.0199, 0.5057, 0.8194], ["O", 0.4364, 0.1559, 0.165], ["O", 0.9725, 0.8128, 0.6799], ["O", 0.7318, 0.7964, 0.362], ["O", 0.3333, 0.446, 0.1547], ["O", 0.0525, 0.7204, 0.8676], ["O", 0.8708, 0.5688, 0.2799], ["O", 0.5206, 0.1965, 0.6487], ["O", 0.1313, 0.4211, 0.2314], ["O", 0.0784, 0.1025, 0.3476], ["Ta", 0.0283, 0.5464, 0.2589], ["Si", 0.783, 0.0279, 0.5262], ["O", 0.1537, 0.4086, 0.5825], ["O", 0.2953, 0.2749, 0.2945], ["Si", 0.6142, 0.3379, 0.3031], ["Si", 0.4496, 0.4056, 0.096], ["O", 0.0513, 0.2479, 0.7223], ["Si", 0.0115, 0.2085, 0.8489], ["Si", 0.1655, 0.0704, 0.0103], ["O", 0.814, 0.4245, 0.8797], ["O", 0.6564, 0.6131, 0.2222], ["O", 0.5676, 0.363, 0.4283], ["O", 0.0161, 0.3129, 0.94], ["Ta", 0.6183, 0.6131, 0.0617], ["O", 0.8123, 0.9039, 0.5724], ["O", 0.4926, 0.4595, 0.6589], ["O", 0.2397, 0.9621, 0.9667], ["O", 0.7153, 0.0122, 0.8546], ["Si", 0.7574, 0.5204, 0.2257], ["Si", 0.0429, 0.3317, 0.6087], ["O", 0.1935, 0.7067, 0.4405], ["Ta", 0.7836, 0.1597, 0.1876], ["O", 0.5207, 0.7298, 0.1096], ["O", 0.2779, 0.0518, 0.2725], ["O", 0.7801, 0.998, 0.2222], ["Ta", 0.9075, 0.404, 0.0144], ["Si", 0.9411, 0.7624, 0.8046], ["O", 0.2545, 0.7314, 0.8052], ["Si", 0.3909, 0.1769, 0.0362], ["Si", 0.9086, 0.8057, 0.5589], ["Ta", 0.8642, 0.5002, 0.7488], ["Ta", 0.4473, 0.0956, 0.5473], ["O", 0.4355, 0.3027, 0.0059], ["Si", 0.3896, 0.5414, 0.7085], ["O", 0.8282, 0.6957, 0.5349], ["O", 0.681, 0.6957, 0.9439], ["Ta", 0.1454, 0.6051, 0.7873], ["Si", 0.1015, 0.7794, 0.3706], ["Si", 0.1459, 0.0207, 0.2623], ["O", 0.7331, 0.4051, 0.2921], ["Si", 0.376, 0.9499, 0.9688], ["O", 0.8879, 0.1953, 0.3056], ["O", 0.28, 0.5032, 0.7858], ["O", 0.6969, 0.0118, 0.4191], ["O", 0.7263, 0.1038, 0.6238], ["O", 0.6624, 0.5752, 0.4557], ["O", 0.4153, 0.9176, 0.0967], ["O", 0.0165, 0.2627, 0.4917], ["O", 0.86, 0.295, 0.116], ["O", 0.4249, 0.8538, 0.8838], ["O", 0.0554, 0.5289, 0.4131], ["O", 0.4312, 0.0771, 0.9491], ["O", 0.3339, 0.5818, 0.5889], ["O", 0.6254, 0.8328, 0.747], ["O", 0.6968, 0.3188, 0.6057], ["Ta", 0.6994, 0.8569, 0.886], ["O", 0.4442, 0.1387, 0.3908], ["O", 0.4169, 0.8161, 0.6664], ["O", 0.1123, 0.6215, 0.6391], ["O", 0.904, 0.0766, 0.4883], ["O", 0.7594, 0.5036, 0.0853], ["O", 0.6545, 0.2089, 0.2627], ["O", 0.5327, 0.3785, 0.2016], ["O", 0.0841, 0.1067, 0.9068], ["O", 0.9317, 0.4117, 0.6328], ["O", 0.632, 0.8993, 0.0282], ["O", 0.253, 0.1748, 0.0368], ["O", 0.602, 0.7602, 0.54], ["O", 0.9959, 0.8148, 0.4533], ["O", 0.9887, 0.5116, 0.093], ["O", 0.8814, 0.1637, 0.8487], ["Si", 0.2622, 0.4052, 0.2673], ["Si", 0.9737, 0.1632, 0.4093], ["O", 0.1389, 0.8926, 0.3057], ["O", 0.6739, 0.2205, 0.8116], ["O", 0.4536, 0.6397, 0.7844], ["O", 0.5367, 0.9666, 0.5767], ["Si", 0.363, 0.1566, 0.2816], ["O", 0.5799, 0.907, 0.248], ["Si", 0.707, 0.7066, 0.4689], ["Si", 0.5466, 0.8421, 0.6323], ["Ta", 0.1982, 0.5514, 0.5031], ["Si", 0.7532, 0.1382, 0.8903], ["O", 0.2831, 0.4823, 0.3793], ["O", 0.7385, 0.1435, 0.0281], ["O", 0.8589, 0.8437, 0.8809], ["O", 0.0717, 0.6978, 0.2588], ["Si", 0.7005, 0.9235, 0.313], ["O", 0.509, 0.5057, 0.0209], ["O", 0.7227, 0.5198, 0.6678], ["Ta", 0.6203, 0.4545, 0.5626], ["Si", 0.3841, 0.761, 0.788], ["O", 0.103, 0.0383, 0.1303]]}, "structure_after_r2scan": {"lattice_angstrom": [[12.054, -0.054, 0.342], [-0.054, 12.132, 0.042], [0.342, 0.042, 11.143]], "sites_fractional": [["Si", 0.5319, 0.8541, 0.1291], ["O", 0.8668, 0.6417, 0.7665], ["O", 0.2927, 0.0931, 0.644], ["Si", 0.6413, 0.2082, 0.6909], ["O", 0.0089, 0.4953, 0.8496], ["O", 0.4208, 0.1566, 0.1791], ["O", 0.9714, 0.8085, 0.6701], ["O", 0.7372, 0.7991, 0.3466], ["O", 0.3628, 0.4397, 0.1459], ["O", 0.0382, 0.7142, 0.8728], ["O", 0.88, 0.5811, 0.2791], ["O", 0.5068, 0.1959, 0.6888], ["O", 0.1534, 0.4458, 0.2102], ["O", 0.0434, 0.0525, 0.3787], ["Ta", 0.0366, 0.5502, 0.2528], ["Si", 0.7704, 0.0424, 0.5232], ["O", 0.1667, 0.4017, 0.5683], ["O", 0.2824, 0.2897, 0.3001], ["Si", 0.6342, 0.3426, 0.2978], ["Si", 0.4753, 0.3924, 0.0831], ["O", 0.0734, 0.2383, 0.7112], ["Si", 0.0207, 0.1958, 0.8411], ["Si", 0.1703, 0.0736, 0.0154], ["O", 0.81, 0.4129, 0.865], ["O", 0.6657, 0.6164, 0.2217], ["O", 0.5725, 0.3757, 0.4247], ["O", 0.0093, 0.295, 0.9375], ["Ta", 0.6254, 0.6113, 0.0552], ["O", 0.848, 0.9416, 0.5597], ["O", 0.4903, 0.4684, 0.6684], ["O", 0.2411, 0.9637, 0.9806], ["O", 0.7313, 0.0046, 0.8424], ["Si", 0.7716, 0.5353, 0.2198], ["Si", 0.0609, 0.3208, 0.5953], ["O", 0.1882, 0.7036, 0.4441], ["Ta", 0.803, 0.1636, 0.1839], ["O", 0.524, 0.721, 0.1148], ["O", 0.2539, 0.075, 0.3112], ["O", 0.7834, 0.0057, 0.2278], ["Ta", 0.9123, 0.4074, 0.996], ["Si", 0.9357, 0.7519, 0.7989], ["O", 0.2419, 0.7198, 0.8209], ["Si", 0.3931, 0.1714, 0.0385], ["Si", 0.905, 0.8211, 0.5493], ["Ta", 0.8704, 0.4912, 0.7337], ["Ta", 0.4251, 0.1107, 0.58], ["O", 0.452, 0.2878, 0.9973], ["Si", 0.3811, 0.5419, 0.7186], ["O", 0.8032, 0.7315, 0.5468], ["O", 0.6759, 0.6978, 0.9278], ["Ta", 0.1355, 0.5961, 0.8093], ["Si", 0.1077, 0.7738, 0.3624], ["Si", 0.1403, 0.0143, 0.2818], ["O", 0.7435, 0.4205, 0.2888], ["Si", 0.3726, 0.9437, 0.9834], ["O", 0.9345, 0.1963, 0.2646], ["O", 0.271, 0.5006, 0.8013], ["O", 0.6826, 0.9961, 0.4312], ["O", 0.6974, 0.0999, 0.6294], ["O", 0.6546, 0.5921, 0.4669], ["O", 0.4093, 0.9033, 0.1145], ["O", 0.037, 0.2523, 0.4734], ["O", 0.8395, 0.3064, 0.1021], ["O", 0.4094, 0.8468, 0.8914], ["O", 0.0602, 0.5273, 0.414], ["O", 0.4345, 0.0645, 0.9601], ["O", 0.3295, 0.5794, 0.5934], ["O", 0.6084, 0.8455, 0.7353], ["O", 0.6743, 0.3177, 0.6148], ["Ta", 0.6933, 0.8566, 0.8714], ["O", 0.4198, 0.1643, 0.4178], ["O", 0.4018, 0.8066, 0.6656], ["O", 0.1065, 0.6022, 0.6537], ["O", 0.8526, 0.1379, 0.4698], ["O", 0.7753, 0.5216, 0.0709], ["O", 0.6828, 0.217, 0.2806], ["O", 0.5571, 0.3612, 0.1873], ["O", 0.09, 0.1016, 0.9088], ["O", 0.9516, 0.3968, 0.628], ["O", 0.6162, 0.8947, 0.0165], ["O", 0.2586, 0.1752, 0.0304], ["O", 0.5845, 0.7834, 0.5183], ["O", 0.9907, 0.8044, 0.4339], ["O", 0.9916, 0.4987, 0.0933], ["O", 0.8966, 0.1484, 0.8213], ["Si", 0.2728, 0.4165, 0.2572], ["Si", 0.9705, 0.1622, 0.3992], ["O", 0.1604, 0.8849, 0.3024], ["O", 0.6846, 0.2115, 0.8261], ["O", 0.439, 0.6396, 0.7954], ["O", 0.5003, 0.9763, 0.5821], ["Si", 0.3443, 0.1725, 0.3028], ["O", 0.5819, 0.9043, 0.2481], ["Si", 0.6957, 0.7219, 0.4652], ["Si", 0.524, 0.8522, 0.6245], ["Ta", 0.2016, 0.5512, 0.502], ["Si", 0.7724, 0.1254, 0.8794], ["O", 0.2927, 0.4968, 0.3697], ["O", 0.7692, 0.1255, 0.0245], ["O", 0.8481, 0.8296, 0.8732], ["O", 0.0874, 0.6951, 0.2442], ["Si", 0.6993, 0.924, 0.3097], ["O", 0.536, 0.4934, 0.0065], ["O", 0.7393, 0.5075, 0.6522], ["Ta", 0.618, 0.4582, 0.5637], ["Si", 0.3686, 0.755, 0.7972], ["O", 0.1067, 0.0463, 0.1456]]}, "run_times": ["r²SCAN and HSE06 on the channel's crystal in our DFT code (8 atoms): 44 s on 16 vCPUs (Intel Xeon).", "melt, quench and vibrations of the glass with PET-MAD, 6 runs (107 atoms): 2,480 to 3,565 s each on 4 vCPUs (AMD EPYC).", "r²SCAN relaxation of the glass in our DFT code, 6 runs (107 atoms): 156 to 542 s each on 16 vCPUs (Intel Xeon).", "levels of the glass in our DFT code, once with HSE06 and twice with dielectric-dependent PBE0, 6 runs (107 atoms): 221 to 719 s each on 16 vCPUs (AMD EPYC, Intel Xeon).", "melt and quench of the insulator on the channel with PET-MAD, 10 runs (230 atoms): 543 to 1,361 s each on 16 vCPUs (AMD EPYC, Intel Xeon).", "r²SCAN relaxation of the stack in our DFT code, 10 runs (230 atoms): 227 to 600 s each on 16 vCPUs (AMD EPYC, Intel Xeon)."]}